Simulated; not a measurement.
{"formula": "V32N3", "space_group": "P2/m", "property": "relaxed structure and formation energy", "method": {"name": "r²SCAN", "program": "dft", "known_error": "On alloys and other crystals with few anions or none in our tests, it missed measured formation enthalpies by 0.05 eV per atom and volumes by 1.5% on average. Its competing phases and elements may have used any of our builds. Put on one zero, their energies agreed within 0.13 meV per atom in nine of ten, but about one magnetic run in fifty ended in another state."}, "notes": ["A learned potential took the relaxation's first steps, and DFT finished it. No distortion of lower symmetry was looked for, except any that an order of spins or orbitals brings, so the crystal may be unstable against one.", "The hull is built from a list of measured and predicted phases of these elements, in the same method. Most of those were relaxed by a learned potential and then loosely by DFT, which in a few left the potential's cell as it was.", "In our tests the cohesive energies of 22 transition metals missed by 0.4 eV per atom on average, and a compound carries its elements' errors in proportion.", "The states at the Fermi level are averaged over about 0.1 eV.", "A label such as V1 counts that element's sites, in the structure's order.", "The formation energy is relative to bcc V and N₂ molecules.", "Our list of phases has no other structure of this formula, so none was compared.", "The relaxed crystal is itself among the listed phases, one from the Materials Project."], "values": {"formation_energy_eV_per_atom": -0.292, "energy_above_hull_meV_per_atom": 6, "cohesive_energy_eV_per_atom": 4.97, "band_gap_eV": 0.0, "states_at_fermi_level_per_eV_per_atom": 1.09, "unenhanced_sommerfeld_coefficient_mJ_per_K2_per_mol_of_atoms": 2.57, "density_g_per_cm3": 6.3, "volume_Å3_per_atom": 12.59, "magnetic_order": "none", "dimensions_of_bonding": 3, "is_polar": false, "nearest_neighbours_Å": {"V–N": 1.91, "V–V": 2.47}, "neighbours": {"V1, V2, V5, V6, V11, V12, V15 and V16": "14 V at 2.47 to 3.20 Å", "V3": "14 V (8 at 2.57 to 2.58 and 6 at 2.96 to 3.12 Å)", "V4, V13 and V14": "1 N at 1.91 to 1.92 Å and 13 V at 2.47 to 3.03 Å", "V7, V8 and V9": "2 N at 2.02 to 2.03 Å (93 to 94° apart) and 14 V at 2.68 to 3.20 Å", "V10": "14 V at 2.58 to 2.99 Å", "N1 and N2": "6 V at 1.91 to 2.03 Å [NV₆ octahedron, angles 86 to 94°]"}, "lowest_mixture_of_other_formulas": [{"formula": "V8N", "space_group": "P4_2/mnm", "share_of_atoms": 0.771, "formation_energy_eV_per_atom": -0.387, "structure_is_from": "the Materials Project"}, {"formula": "V", "share_of_atoms": 0.229}], "energy_above_that_mixture_meV_per_atom": 6}, "measured": ["Measured on V16N1.5 (alloy, tetragonal, P42/mnm): density 6 g/cm³ (X-ray density, X-ray diffraction)."], "structure": {"cell": {"a": 8.626, "b": 2.963, "c": 17.244, "beta": 90.81}, "sites": [["V", "2m", 0.1098, 0, 0.8118], ["V", "2m", 0.1166, 0, 0.3166], ["V", "2m", 0.1283, 0, 0.5645], ["V", "2m", 0.1594, 0, 0.0791], ["V", "2m", 0.3709, 0, 0.445], ["V", "2m", 0.3716, 0, 0.9421], ["V", "2m", 0.3785, 0, 0.6901], ["V", "2m", 0.3924, 0, 0.1951], ["V", "2n", 0.1106, 0.5, 0.9432], ["V", "2n", 0.1165, 0.5, 0.4423], ["V", "2n", 0.12, 0.5, 0.6861], ["V", "2n", 0.1297, 0.5, 0.1938], ["V", "2n", 0.337, 0.5, 0.826], ["V", "2n", 0.3516, 0.5, 0.3298], ["V", "2n", 0.373, 0.5, 0.5609], ["V", "2n", 0.387, 0.5, 0.0639], ["N", "1a", 0, 0, 0], ["N", "2n", 0.4928, 0.5, 0.7481]], "relaxed_in": "r²SCAN", "before_relaxation": {"source": "a calculated one from the Materials Project", "space_group": "P2/m", "cell": {"a": 8.631, "b": 2.966, "c": 17.273, "beta": 90.8}, "sites": [["V", "2m", 0.11, 0, 0.8118], ["V", "2m", 0.1157, 0, 0.3168], ["V", "2m", 0.1281, 0, 0.5645], ["V", "2m", 0.1596, 0, 0.0795], ["V", "2m", 0.3709, 0, 0.445], ["V", "2m", 0.3717, 0, 0.942], ["V", "2m", 0.3783, 0, 0.6897], ["V", "2m", 0.3913, 0, 0.1956], ["V", "2n", 0.1114, 0.5, 0.9432], ["V", "2n", 0.1163, 0.5, 0.4425], ["V", "2n", 0.1204, 0.5, 0.6859], ["V", "2n", 0.1291, 0.5, 0.194], ["V", "2n", 0.3369, 0.5, 0.8259], ["V", "2n", 0.3512, 0.5, 0.3303], ["V", "2n", 0.3728, 0.5, 0.5608], ["V", "2n", 0.3869, 0.5, 0.0643], ["N", "1a", 0, 0, 0], ["N", "2n", 0.493, 0.5, 0.7478]]}}, "notes_on_the_results": {"notes": ["No lower state came from starting with parallel or opposed spins."]}, "run_times": {"relaxation_and_ground_state": ["The learned potential PET-OMat, first guess at the structure, which DFT may not use (35 atoms): 12 s on 4 vCPUs (Intel Xeon).", "r²SCAN single point, 15 runs: from 32 s (35 atoms, 72 k-points, light settings) to 9.7 min (35 atoms, 72 k-points, spin-polarised, light settings) on 4 vCPUs, summing to 45 min.", "r²SCAN relaxation (35 atoms, 108 k-points, 6 steps): 46 s on 16 vCPUs (AMD EPYC).", "r²SCAN single point with band energies (35 atoms, 120 k-points, bands at 169 k-points): 3.0 min on 16 vCPUs (Intel Xeon).", "Together these used 4.0 vCPU-hours."]}}